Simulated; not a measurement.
{"molecule": "RhH(CO)4", "what": "The cross section and rate for the ionisation of tetracarbonylhydridorhodium by electrons, with its polarisability, in the gas", "formula": "C4HO4Rh", "ligands": {"CO": "carbonyl"}, "about": "Each species is calculated as one molecule in vacuum, in its lowest form found. Molecules are chosen to fill series, and some have never been made.", "series": ["The ions of MH(CO)4, in the gas", "The ions of Rh(CO)4X, in the gas", "The ions of RhH(CO)ₙ, in the gas"], "method": {"structure": "The lowest form found of the neutral, a singlet, from starts that the learned potential OrbMol-v2 proposed. It was relaxed in ωB97X-D3(BJ), in PySCF.", "cross_section": "The binary-encounter-Bethe (BEB) model of Kim and Rudd (Phys. Rev. A 50, 3954), a formula with no fitted constant, on the binding and kinetic energies of Hartree–Fock orbitals from PySCF 2.15.1. Those are in def2-TZVP. The level with the largest share (100%) of the orbital that ωB97X-D3(BJ)'s ion lacks is moved to ωB97M-V's vertical ionisation energy, as is any that lies above that, and the others keep Hartree–Fock's energies, which are often too deep. The rates depend strongly on those levels, so they're rougher than the peak. It's the total over all the ions that a collision gives, but leaves out excitation followed by autoionisation. Orbitals of like energies are listed together. Atoms beyond Ne have that basis uncontracted, and SBKJC core potentials, after Huo and Kim (Chem. Phys. Lett. 319, 576). Ionisation from those cores is left out.", "on_G₀W₀'s_levels": "The same sum, on ωB97X-D3(BJ)'s orbitals in that basis, with their binding energies from PySCF's G₀W₀ (density-fitted, by analytic continuation), and with no level moved. Each estimates a band of the photoelectron spectrum, without spin–orbit coupling, though beyond about 20 eV a real band often breaks up into satellites. Levels that DFT puts deeper than 40 eV only keep DFT's energies, and are marked so. A level's make-up is Löwdin's, in the free atoms' orbitals.", "dipole_and_polarisability": "ωB97M-V without its VV10 term, in PySCF, with all electrons in x2c-TZVPPall and diffuse functions. The polarisability is the electronic part alone, from the dipole in small static fields."}, "checks_against_measurements": ["On 1 measured peak cross section of a transition metal's compound, BEB on Hartree–Fock's levels is off by 0.30 Å² (2.0%), but that is too few to judge. BEB on G₀W₀'s levels is off by 9.7%.", "The rates, and the cross sections away from the peak, aren't checked.", "On 23 measured first photoelectron bands of transition metals' compounds (mostly closed shells), G₀W₀ is off by a mean of 0.25 eV (2.6%) and at most 0.7 eV, which passes the limit of 5% that was set beforehand. Their deeper levels aren't checked.", "On 16 measured polarisabilities (of hydrides, halides, three metallocenes and OsO4), ωB97M-V is off by a mean of 0.31 Å³ (3.6%), which passes the limit of 6% that was set beforehand, as do its trends. It had no case like this one, so this counts as unchecked."], "vertical_ionisation_energy_eV": {"ωB97M-V": 8.87, "PBE0-D3(BJ)": 8.99, "r²SCAN-D4": 9.09, "B2GP-PLYP-D3(BJ)": 9.23}, "Hartree–Fock_orbitals_[binding_eV,kinetic_eV,electrons]": [[10.0, 60.2, 4, "moved to the ionisation energy"], [12.3, 34.0, 2], [12.9, 71.0, 4], [17.6, 53.2, 12], [18.2, 52.4, 10], [19.3, 46.4, 2], [22.2, 69.4, 6], [22.9, 65.8, 2], [41.6, 78.1, 8], [65.6, 64.9, 6], [103.1, 43.3, 2], [310.2, 436.2, 8], [562.5, 794.4, 8]], "BEB_cross_section_Å²": {"10 eV": 0.258, "12 eV": 0.728, "15 eV": 1.74, "20 eV": 3.83, "30 eV": 8.65, "50 eV": 13.3, "70 eV": 15.0, "100 eV": 15.4, "200 eV": 13.2, "500 eV": 8.31, "1000 eV": 5.18}, "its_peak": {"eV": 94, "Å²": 15.4}, "BEB_rate_coefficient_for_Maxwellian_electrons_m³_per_s": {"kT = 2 eV": {"value": 3.7e-16, "with_the_methods'_highest_and_lowest_ionisation_energies": [3.1e-16, 3.7e-16]}, "kT = 3 eV": {"value": 2.6e-15, "with_the_methods'_highest_and_lowest_ionisation_energies": [2.3e-15, 2.6e-15]}, "kT = 5 eV": {"value": 1.6e-14, "with_the_methods'_highest_and_lowest_ionisation_energies": [1.5e-14, 1.6e-14]}, "kT = 10 eV": {"value": 8.7e-14, "with_the_methods'_highest_and_lowest_ionisation_energies": [8.4e-14, 8.7e-14]}}, "on_G₀W₀'s_levels": {"G₀W₀_levels_[binding_eV,kinetic_eV,electrons,make-up]": [[8.9, 60.6, 4, "51% Rh 4d"], [10.7, 70.1, 4, "83% Rh 4d"], [11.7, 38.2, 2, "48% H 1s"], [15.6, 55.6, 4, "39% O 2p, 25% C 2p"], [16.1, 56.3, 2, "29% Rh 4d, 24% O 2p"], [16.2, 54.0, 12, "61% O 2p, 29% C 2p"], [16.8, 52.2, 6, "53% O 2p, 28% C 2p"], [19.2, 69.3, 6, "50% O 2p, 21% C 2s"], [19.7, 60.2, 2, "36% O 2p, 27% C 2s"], [35.3, 79.2, 8, "57% O 2s"], [58.0, 65.3, 6, "98% Rh 4p", "DFT's"], [91.4, 43.9, 2, "95% Rh 4s", "DFT's"], [283.6, 435.4, 8, "99% C 1s", "DFT's"], [525.7, 793.7, 8, "100% O 1s", "DFT's"]], "BEB_cross_section_Å²": {"10 eV": 0.253, "12 eV": 0.912, "15 eV": 2.18, "20 eV": 5.28, "30 eV": 10.9, "50 eV": 16.0, "70 eV": 17.7, "100 eV": 17.9, "200 eV": 15.2, "500 eV": 9.45, "1000 eV": 5.86}, "its_peak": {"eV": 89, "Å²": 18.0}, "BEB_rate_coefficient_for_Maxwellian_electrons_m³_per_s": {"kT = 2 eV": 4.6e-16, "kT = 3 eV": 3.3e-15, "kT = 5 eV": 2.1e-14, "kT = 10 eV": 1.1e-13}, "agreement": "Its first level, at 8.88 eV, is 1% below ωB97M-V's vertical ionisation energy without its spin–orbit shift. Its peak is 17% above that on Hartree–Fock's levels, and its rate at kT = 3 eV is 28% above theirs."}, "in_ωB97M-V": {"dipole_moment_D": 0.75, "mean_polarisability_Å³": 14.2}, "atoms_in_ωB97X-D3(BJ)_Å": "Rh 0.000 0.000 0.000; H 1.311 0.490 -0.722; C -0.805 0.403 -1.737; O -1.215 0.655 -2.764; C -1.646 -0.619 0.907; O -2.587 -0.973 1.425; C 0.403 1.495 1.197; O 0.687 2.374 1.854; C 1.027 -1.654 0.190; O 1.669 -2.585 0.270", "run_times": ["ωB97X-D3(BJ) relaxations of a neutral species, with its vibrations, and its single points in four functionals and with spin–orbit coupling, and its ions at that structure, its Hartree–Fock orbitals and its dipole in small fields, in PySCF (10 atoms): 1,843 s on 8 vCPUs (AMD EPYC).", "ωB97X-D3(BJ) single points of a neutral and its cation, with the neutral's Hartree–Fock orbitals and G0W0 levels, in PySCF (10 atoms): 109 s on 8 vCPUs (AMD EPYC)."]}